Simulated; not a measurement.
{"formula": "ScAu2Al2", "space_group": "I4/mmm", "property": "Mössbauer parameters", "of": {"nucleus": "197Au"}, "method": {"name": "r²SCAN", "program": "dft", "known_error": "Those of linear gold(I) were 11 to 38% too small, and those of square-planar gold(III) up to 1.9 mm/s off, most of all where the measured one is near zero."}, "notes": ["Spin–orbit coupling is left out, which can move the gradients at and beside Au. In our tests it moved some heavy elements' by next to nothing, and Bi's in Bi₂Se₃ by over half.", "The line was fitted to shifts from −1.47 to +2.45 mm/s, so one outside that range may be further off."], "values": {"sites": {"Au": {"isomer_shift_mm_per_s": null, "quadrupole_splitting_mm_per_s": -2.12, "Vzz_1e21_V_per_m2": -20.0, "asymmetry": 0, "Vzz_axis": "along c (towards a neighbouring Au)"}}}, "structure": {"cell": {"a": 3.924, "c": 11.981}, "sites": [["Sc", "2a", 0, 0, 0], ["Au", "4e", 0, 0, 0.3883], ["Al", "4d", 0, 0.5, 0.25]], "relaxed_in": "r²SCAN", "starting_structure": "a calculated one from the Alexandria database"}, "ground_state": {"method": "r²SCAN", "program": "dft", "energy_above_hull_meV_per_atom": 80, "magnetic_order": "none"}, "notes_on_the_results": {"notes": ["The parameters are for atoms at rest. Velocities are for the γ ray of 77.3 keV. The splitting has the sign of eQVzz, for the ground level's tabulated quadrupole moment Q of +547 mb (Stone, IAEA, INDC(NDS)-0833, 2021).", "At Au the isomer shift comes out as +5.04 mm/s.", "By Löwdin's projections in the DFT code, Au's d orbitals hold 9.57 electrons, and dxy + dx²−y² − (dxz + dyz)/2 − dz² is +0.02, with z along the axis of Vzz. These counts move charge from anions to cations, so they compare only between sites with like neighbours, and to about 0.03 electron. A positive imbalance makes Vzz more positive, but uneven p orbitals, which aren't counted, often outweigh it.", "The isomer shift is against a source in Pt, from the density at the nucleus by a straight line that is fitted to the measured shifts of 12 sites. It misses those by nearly a fifth of their range, so the shift isn't given as a value."]}, "run_times": {"this_property": ["r²SCAN single point with electric field gradients (5 atoms, 4,608 k-points): 57 s on 4 vCPUs (Intel Xeon).", "r²SCAN single point with electric field gradients on a coarser k-mesh as a check (5 atoms, 2,048 k-points): 11 s on 4 vCPUs (Intel Xeon).", "r²SCAN single point (5 atoms, 972 k-points): 10 s on 4 vCPUs (Intel Xeon).", "Together these used 5.2 vCPU-minutes."]}}